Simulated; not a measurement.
{"formula": "PdCuAg2", "space_group": "P4/mmm", "property": "Bader charges", "method": {"name": "r²SCAN, with Bader's analysis of the density", "program": "our DFT code", "known_error": "In our tests on over 100 crystals, our DFT code's and VASP's mean charges of an element differed by 0.01 e in the median, and by about 0.3 e at most, in perchlorates, where our DFT code's match a calculation with all the electrons."}, "notes": ["A Bader charge is not an oxidation state: in a salt it's usually smaller, and in an alloy it also counts how the atoms share the space.", "Our own script averages the atoms' charges, and gives any maximum of the density on a bond between two like atoms of a non-metal or metalloid to those atoms.", "Electrons between the atoms, as in an electride, count as an atom's unless the density has a maximum there."], "values": {"mean_charges_e": {"Pd": -0.27, "Cu": 0.2, "Ag": 0.03}, "mean_basin_volumes_Å3": {"Pd": 16.9, "Cu": 12.5, "Ag": 15.8}}, "structure": {"cell": {"a": 3.9, "c": 4.01}, "sites": [["Pd", "1a", 0, 0, 0], ["Cu", "1c", 0.5, 0.5, 0], ["Ag", "2e", 0, 0.5, 0.5]], "relaxed_in": "r²SCAN", "starting_structure": "a calculated one from the Alexandria database"}, "ground_state": {"method": "r²SCAN", "program": "our DFT code", "energy_above_hull_meV_per_atom": 70, "magnetic_order": "none"}, "run_times": {"this_property": ["Our DFT code, r²SCAN single point with Bader charges (4 atoms, 3,528 k-points): 31 s on 4 vCPUs (Intel Xeon)."]}}